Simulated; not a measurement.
{"formula": "Ti2Pt2InSb", "space_group": "I-42d", "property": "phonon spectrum", "method": {"name": "harmonic phonons by finite displacements in r²SCAN", "program": "The DFT code for the forces and phonopy 4.13 for the interpolation, with our own scripts for the force constants and sums", "known_error": "In our tests of r²SCAN on insulators without moments, the highest optical frequency at Γ, without any longitudinal shift, was typically 1.3% from the measured one (91 crystals) and the entropy at 298 K 1.2% (62), with nine in ten within about 6 and 4%, but one soft polar mode was 30% too low."}, "notes": ["The force constants are from frozen waves at 4 distinct wavevectors, on a superlattice that is at least 12 Å across.", "The LO–TO splitting is from Born charges and ε∞ found by perturbation theory with r²SCAN.", "The sums over the modes are given whether or not the crystal survives to each temperature, and leave out anharmonicity and thermal expansion.", "An instability between the calculated wavevectors could be missed, as could a weak one to a uniform strain.", "The Debye temperature is that of a Debye spectrum with the same mean frequency, and can lie far from the usual one, which rests on the sound waves.", "The dispersion's lines are in the reciprocal axes of the conventional cell, and run from Γ up to the wave that doubles the primitive cell. A point with * is interpolated, which is least sure for the lowest branches, and can make a real mode imaginary. At ζ = 0 the longitudinal modes have their shift for that direction.", "Wavevectors q are in the reciprocal axes of the conventional cell.", "The values leave out spin–orbit coupling.", "The remaining notes are on the crystal's structure and ground state.", "In an intermetallic compound, boride, carbide or silicide of a transition metal, the gap in r²SCAN can be too wide as well as too narrow.", "With spin–orbit coupling a gap in r²SCAN is usually too narrow, so it needn't be nearer the real one than the gap without."], "structure": {"cell": {"a": 6.185, "c": 12.414}, "sites": [["Ti", "8c", 0, 0, 0.245], ["Pt", "8d", 0.2559, 0.25, 0.125], ["In", "4a", 0, 0, 0], ["Sb", "4b", 0, 0, 0.5]], "relaxed_in": "r²SCAN", "starting_structure": "a calculated one from the Open Quantum Materials Database"}, "values": {"has_imaginary_modes": false, "highest_frequency_cm-1": 266, "optical_frequencies_at_gamma_cm-1": [85, 85, 85, 85, 99, 100, 128, 129, 131, 131, 131, 144, 160, 160, 168, 168, 179, 180, 180, 186, 186, 213, 213, 215, 238, 238, 243, 243, 249, 249, 257, 263, 263], "frequencies_at_zone_boundary_cm-1": {"q = (0, 0, 1)": [60, 60, 60, 60, 84, 84, 86, 86, 105, 105, 130, 130, 144, 144, 161, 161, 165, 165, 170, 170, 173, 173, 175, 175, 231, 231, 232, 232, 241, 241, 248, 248, 248, 248, 258, 258], "q = (1/2, 0, 1/2)": [63, 63, 68, 69, 81, 85, 93, 94, 110, 112, 122, 127, 141, 141, 161, 163, 167, 170, 174, 176, 178, 181, 184, 188, 218, 222, 227, 230, 234, 237, 241, 246, 250, 252, 262, 262], "q = (1/2, 1/2, 0)": [73, 73, 77, 77, 77, 77, 83, 83, 117, 117, 129, 129, 156, 156, 170, 170, 175, 175, 177, 177, 181, 181, 185, 185, 216, 216, 219, 219, 221, 221, 240, 240, 257, 257, 266, 266]}, "dispersion_cm-1": {"(ζ, 0, 0)": {"ζ = 0": [0, 0, 0, 85, 85, 85, 85, 99, 100, 128, 129, 131, 131, 131, 144, 160, 160, 168, 168, 179, 180, 186, 186, 186, 213, 215, 235, 238, 238, 243, 243, 249, 249, 257, 263, 263], "ζ = 1/2*": [60, 61, 73, 74, 83, 83, 86, 99, 106, 117, 118, 129, 131, 156, 156, 162, 164, 172, 173, 178, 178, 182, 182, 188, 216, 217, 233, 233, 237, 239, 240, 242, 245, 258, 258, 263], "ζ = 1": [60, 60, 60, 60, 84, 84, 86, 86, 105, 105, 130, 130, 144, 144, 161, 161, 165, 165, 170, 170, 173, 173, 175, 175, 231, 231, 232, 232, 241, 241, 248, 248, 248, 248, 258, 258]}, "(ζ, ζ, 0)": {"ζ = 0": [0, 0, 0, 85, 85, 85, 85, 99, 100, 128, 129, 131, 131, 131, 144, 160, 160, 168, 168, 179, 180, 186, 186, 186, 213, 215, 235, 238, 238, 243, 243, 249, 249, 257, 263, 263], "ζ = 1/4*": [41, 47, 80, 81, 83, 85, 90, 90, 93, 123, 124, 132, 136, 148, 148, 166, 169, 172, 176, 179, 180, 182, 185, 186, 211, 225, 227, 227, 234, 236, 238, 243, 245, 261, 264, 265], "ζ = 1/2": [73, 73, 77, 77, 77, 77, 83, 83, 117, 117, 129, 129, 156, 156, 170, 170, 175, 175, 177, 177, 181, 181, 185, 185, 216, 216, 219, 219, 221, 221, 240, 240, 257, 257, 266, 266]}, "(0, 0, ζ)": {"ζ = 0": [0, 0, 0, 85, 85, 85, 85, 99, 100, 128, 129, 131, 131, 131, 144, 160, 160, 168, 168, 180, 180, 184, 186, 187, 213, 213, 236, 238, 238, 243, 243, 249, 249, 257, 263, 263], "ζ = 1/2*": [33, 33, 59, 78, 78, 85, 85, 92, 92, 129, 130, 130, 136, 139, 145, 162, 162, 170, 170, 175, 177, 178, 178, 182, 219, 219, 235, 242, 242, 243, 244, 247, 247, 252, 261, 261], "ζ = 1": [60, 60, 60, 60, 84, 84, 86, 86, 105, 105, 130, 130, 144, 144, 161, 161, 165, 165, 170, 170, 173, 173, 175, 175, 231, 231, 232, 232, 241, 241, 248, 248, 248, 248, 258, 258]}}, "density_of_states": {"bin_width_cm-1": 20, "percent_of_modes": [0, 1, 2, 9, 11, 3, 9, 6, 18, 8, 4, 14, 11, 5]}, "mean_frequency_cm-1": 166, "mean_frequency_by_element_cm-1": {"Ti": 226, "Pt": 121, "In": 148, "Sb": 155}, "debye_temperature_of_the_mean_frequency_K": 319, "widest_gap_cm-1": 23, "branch_groups": [{"branches": 24, "range_cm-1": [0, 188], "kinetic_energy_percent": {"Pt": 48, "In": 23, "Sb": 22}}, {"branches": 12, "range_cm-1": [211, 266], "kinetic_energy_percent": {"Ti": 86}}], "zero_point_energy_meV_per_atom": 30.9, "vibrational_free_energy_meV_per_atom": {"50 K": 30, "100 K": 27, "200 K": 8, "298 K": -22, "600 K": -156, "1000 K": -393}, "vibrational_entropy_J_per_K_mol_atoms": {"50 K": 3.3, "100 K": 11.1, "200 K": 24.4, "298 K": 33.5, "600 K": 50.4, "1000 K": 63.0}, "isochoric_heat_capacity_J_per_K_mol_atoms": {"50 K": 6.9, "100 K": 15.8, "200 K": 21.9, "298 K": 23.5, "600 K": 24.6, "1000 K": 24.8}, "isochoric_specific_heat_at_298_K_J_per_g_K": 0.195, "mean_on_site_force_constant_N_per_m": {"Ti": 148, "Pt": 196, "In": 164, "Sb": 192}, "rms_displacement_along_one_axis_at_298_K_Å": {"Ti": 0.069, "Pt": 0.068, "In": 0.072, "Sb": 0.069}, "rms_displacement_along_one_axis_at_0_K_Å": {"Ti": 0.041, "Pt": 0.029, "In": 0.034, "Sb": 0.033}, "rms_displacement_by_axis_at_298_K_Å": {"Ti": {"c": 0.069, "perpendicular to c": 0.069}, "Pt": {"c": 0.068, "perpendicular to c": 0.068}, "In": {"c": 0.072, "perpendicular to c": 0.073}, "Sb": {"c": 0.069, "perpendicular to c": 0.068}}}, "ground_state": {"method": "r²SCAN", "program": "dft", "energy_above_hull_meV_per_atom": 0, "magnetic_order": "none"}, "notes_on_the_results": {"notes": ["The optical frequencies at Γ are without the shift of the longitudinal modes, which takes none above the highest.", "The zone's boundary is listed only where a wave doubles the cell. The softest mode there has 59% of its kinetic energy on Pt, 17% on In and 17% on Sb, and moves the atoms mostly perpendicular to c."]}, "run_times": {"this_property": ["r²SCAN single point (12 atoms, 256 k-points): 31 s on 4 vCPUs (AMD EPYC).", "r²SCAN single point, 45 runs: from 26 s (12 atoms, 256 k-points) to 81 s (24 atoms, 128 k-points) on 16 vCPUs (AMD EPYC), summing to 42 min.", "r²SCAN DFPT permittivity and Born charges with their ground state (12 atoms, 5×5×5 k-mesh, further k-points of its own for the field's response): 28 s on 16 vCPUs (AMD EPYC).", "phonopy, phonon spectrum and thermal properties from given force constants (12 atoms): 3 s on 4 vCPUs (AMD EPYC).", "phonopy, phonon density of states from given force constants (12 atoms): 2 s on 4 vCPUs (AMD EPYC).", "phonopy, phonon dispersion from given force constants (12 atoms): 2 s on 4 vCPUs (AMD EPYC).", "Together these used 11 vCPU-hours."]}}